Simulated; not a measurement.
{"formula": "Ni5Cu2SiB2", "space_group": "P4/mbm", "property": "plasma frequency and Fermi velocity", "method": {"name": "r²SCAN", "program": "The DFT code and BoltzTraP2 26.3.1", "known_error": "In our tests on 28 metals, its plasma frequencies missed the measured ones by 13% in the median and were mostly too high, most of all in the magnets Fe and FeSn, at 1.7 and 2.6 times the measured."}, "notes": ["BoltzTraP2 interpolated the bands from 285 irreducible k-points. The sums over the Fermi surface are at 300 K, without spin–orbit coupling. The plasma frequency is Drude's, unscreened. All electrons are taken to have one mean free path λ, which isn't calculated. Correlations that make electrons heavier are left out."], "values": {"plasma_frequency_eV": 3.57, "rms_fermi_velocity_1e5_m_per_s": 3.37, "resistivity_times_mean_free_path_1e-16_ohm_m2": 14.8, "lowest_plasma_frequency_eV": 2.78, "highest_plasma_frequency_eV": 4.78, "resistivity_times_mean_free_path_along_best_axis_1e-16_ohm_m2": 8.56, "resistivity_times_mean_free_path_along_worst_axis_1e-16_ohm_m2": 23.4}, "structure": {"cell": {"a": 8.441, "c": 2.766}, "sites": [["Ni", "2c", 0, 0.5, 0.5], ["Ni", "8j", 0.0665, 0.2136, 0.5], ["Cu", "4g", 0.1782, 0.6782, 0], ["Si", "2a", 0, 0, 0], ["B", "4g", 0.3747, 0.8747, 0]], "relaxed_in": "r²SCAN", "starting_structure": "a calculated one from the Alexandria database"}, "ground_state": {"method": "r²SCAN", "program": "dft", "energy_above_hull_meV_per_atom": 82, "magnetic_order": "none"}, "notes_on_the_results": {"notes": ["The plasma frequency is 2.78 eV in the ab plane and 4.78 along c, with a root mean square of 3.57. On their own k-mesh, these sums have 0.42 states per eV and atom at the Fermi level.", "The resistivity times λ is 23.4 × 10⁻¹⁶ Ω m² in the ab plane and 8.56 along c, with a harmonic mean of 14.8."]}, "run_times": {"this_property": ["r²SCAN single point with band energies, 5 runs (20 atoms, 224 k-points): from 20 s (bands at 54 k-points) to 69 s (bands at 320 k-points) on 16 vCPUs (Intel Xeon), summing to 3.2 min.", "BoltzTraP2, band interpolation and Boltzmann transport, 3 runs (20 atoms): from 4 s (10 bands, 128 irreducible k-points) to 5 s (9 bands, 285 irreducible k-points) on 4 vCPUs (AMD EPYC), summing to 14 s.", "Together these used 52 vCPU-minutes."]}}